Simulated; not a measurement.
{"formula": "BaCuSF", "space_group": "P4/nmm", "property": "relaxed structure and ground state", "method": {"name": "r²SCAN+D4", "program": "dft", "in_general": "The crystal is relaxed with density functional theory in a plane-wave PAW code, using r²SCAN+D4, with spin. That is r²SCAN, a meta-GGA functional, with the D4 correction for dispersion forces. DFT starts from a learned potential's guess (PET-MAD or PET-OMat) where that lies near the starting structure, and from the starting structure too where the guess goes far. A few collinear magnetic orders are tried wherever a moment survives, and the relaxation keeps the starting symmetry unless such an order lowers it. All this is at 0 K, for perfectly ordered crystals, without zero-point energy, spin–orbit coupling or a Hubbard U. D4 adds an attraction between pairs of atoms, whose strength goes by their elements, their numbers of neighbours and their estimated charges, and a term for triples. For many elements the pairs' strength can change abruptly with the number of neighbours, which put steps of up to 40 meV per atom in the energies of their measured crystals as we scaled the cells. Such steps turned up with Be, Na, Mg, K, Ca, Cr, Mn, Fe, Co, Ni, Rb, Sr, Tc, Ru, Pd, In, Sn, Cs, Ba, Eu, Re, Os, Tl and Pb, though seldom with some of them. Smaller ones, of up to about 7 meV per atom, also turned up with some of the other elements, most often Mo and W."}, "notes": ["The dispersion term of r²SCAN+D4 can change abruptly with an atom's number of neighbours. As we scaled measured crystals' cells, this put steps of up to 10 meV per atom in the energies of some with Ba. We didn't check this crystal or its elements' references for such a step. One could make its cell and energy wrong."], "structure": {"origin_choice": 2, "cell": {"a": 4.077, "c": 9.04}, "sites": [["Ba", "2c", 0.25, 0.25, 0.3206], ["Cu", "2a", 0.75, 0.25, 0], ["S", "2c", 0.25, 0.25, 0.8561], ["F", "2b", 0.75, 0.25, 0.5]], "relaxed_in": "r²SCAN+D4", "starting_structure": "a calculated one from the Materials Project", "before_relaxation": {"space_group": "P4/nmm", "origin_choice": 2, "cell": {"a": 4.13, "c": 9.106}, "sites": [["Ba", "2c", 0.25, 0.25, 0.3199], ["Cu", "2a", 0.75, 0.25, 0], ["S", "2c", 0.25, 0.25, 0.8565], ["F", "2b", 0.75, 0.25, 0.5]]}}, "values": {"volume_Å3_per_atom": 18.78, "density_g_per_cm3": 5.57, "formation_energy_eV_per_atom": -2.291, "band_gap_eV": 1.86, "least_direct_gap_eV": 1.86, "magnetic_order": "none"}, "notes_on_the_results": {"notes": ["Relaxed BaCuSF: space group P4/nmm, 8 atoms in the primitive cell, 18.78 Å³ per atom, 5.57 g/cm³", "Neighbours: Ba has 4 F at 2.60 Å and 4 S at 3.30 Å [BaF₄S₄ square antiprism]. Cu has 4 S at 2.42 Å and 4 Cu at 2.88 Å [CuS₄ tetrahedron, angles 107 to 115°]. S has 4 Cu at 2.42 Å and 4 Ba at 3.30 Å. F has 4 Ba at 2.60 Å. The shortest Ba–Cu distance is 3.54 Å.", "Formation energy: −2.291 eV per atom, from bcc Ba (space group Im-3m), fcc Cu (space group Fm-3m), orthorhombic S₈ (space group Fddd) and F₂ molecules.", "Magnetism: no moments survive from a start with parallel spins.", "Band gap (r²SCAN+D4): 1.86 eV, direct, at Γ."]}, "run_times": {"this_calculation": ["r²SCAN+D4 single point, 2 runs (8 atoms): 6 s (64 k-points, spin-polarised) and 7 s (256 k-points) on 4 vCPUs (AMD EPYC).", "r²SCAN+D4 relaxation (8 atoms, 64 k-points, 5 steps): 7 s on 4 vCPUs (AMD EPYC).", "r²SCAN+D4 single point with band energies, 2 runs (8 atoms, 64 k-points): 5 s (bands at 3 k-points) and 8 s (bands at 63 k-points) on 4 vCPUs (AMD EPYC).", "Together these used 2.2 vCPU-minutes."]}}